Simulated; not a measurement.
{"fragment": "Ta(HBr)N", "formula": "TaHNBr", "face": "ε-TaN(10-11)", "about": "Part of a network of reactions for the thermal atomic layer deposition of TaN on itself. The slab was cut from the crystal at rev-vdW-DF2's lattice (a = 5.210, c = 2.913 Å), and is 9.2 Å thick, with its lowest 58% of atoms held and N outermost. In rev-vdW-DF2 it had the lowest surface energy of 12 endings with the film's own formula, of 4 low-index faces that aren't polar, each in its smallest cell. In rev-vdW-DF2's tests of this slab with Cl, CO and an adatom, a finer k-mesh than the energies' moved an energy of adsorption by up to 0.02 eV (0.7%), a wider cell (where the site was the same) by 0.006 eV (0.3%), and more held layers by 0.03 eV (1.1%), where the percentages are of those energies' mean size. Vibrations are taken on a rigid slab, so by the reduced mass the stretch of a bond to one of its N, other than H's, can be a quarter or more too low. The film is taken to be this form of the crystal, though it may grow in another, or be amorphous.", "method": "Plane-wave PAW DFT. rev-vdW-DF2 made the structures and vibrations, from starts that learned potentials proposed, and r²SCAN+rVV10, optB88-vdW and RPBE are single points on those structures. optB88-vdW is close kin to rev-vdW-DF2, so their agreement shows little, and RPBE has no dispersion, so it binds large fragments too weakly. A star marks what is adsorbed. Each fragment is alone in its cell on a clean face, where a film that grows is crowded and rough. Energies are electronic, with no zero-point energy unless they say so. The slab is Ta48N48, with its lowest 56 atoms held, in a cell of 1.12 nm² by 27.5 Å, with a dipole correction. Its k-mesh is 2×2 shifted for structures and 3×3 shifted for energies, which are extrapolated from a Gaussian smearing of 0.2 eV. Each energy had a search for lower electronic states. rev-vdW-DF2's also tested for a magnet, and the other methods have spin only where it found one. Free molecules and solids were relaxed in rev-vdW-DF2 too, in cells and meshes of their own, and each method has one cutoff for them and the slab. Atoms count as bonded within 1.22 times the sum of their covalent radii plus 0.1 Å, and hollows of different stacking aren't told apart. Wavenumbers are with the slab held still, so by the reduced mass the stretch of a bond to one of its atoms is too low, by up to about half where that atom is much the lighter.", "search": "The learned potential PET-MAD relaxed 112 starts, which were made by docking it at random sites. It then tried 64 changes to the lowest. Another learned potential relaxed 144 more starts. DFT relaxed 5 of the proposed structures.", "known_errors": ["Against 9 binding energies of H, O and small molecules on Ru, Rh and Ir, derived from measurements, the mean absolute error was 0.33 eV (29% of the mean size) in rev-vdW-DF2, 0.49 (43%) in r²SCAN+rVV10, 0.33 (29%) in optB88-vdW and 0.29 (25%) in RPBE. In rev-vdW-DF2, all of them were too strong. RPBE's error is mostly that of NH₃ and two alkanes, which it binds too weakly or not at all. In rev-vdW-DF2, 7 differences between them of over 0.2 eV (0.61 on average) were 25% off, and 100% had the right sign. So rev-vdW-DF2 missed our pass mark (0.2 eV and 25%, with differences under 50% off and 85% right in sign). Trends between faces are barely tested. No measured case had a halogen, a precursor or a large ligand, or was on Mo or a compound.", "In all 26 whole reactions that were checked against tabulated enthalpies (of metal halides, carbonyls and RuO₄), all four methods put the way from the gaseous precursor to the film too far uphill, by a mean 1.6 to 1.9 eV a molecule (47% to 57% of the mean size). Their spread doesn't show this error, and how it's shared among the steps is unknown.", "A random 75 early fragments were searched again, about three times as hard and from another seed. In rev-vdW-DF2 that found a state over 0.1 eV lower (3% of a mean formation energy) in 6 of them, by at most 0.8 eV. The larger ones among them had had about 50 to 65 starts on PET-MAD, where later ones have 112."], "first_starts_that_became_something_else_on_PET-MAD": {"TaNBr* + H*": 80, "Ta(NH)Br*": 10, "TaHNBr*": 8, "TaN* + Br* + H*": 4, "others": 1}, "formation_energy_eV": {"reaction": "Ta(solid) + HBr(g) + NH3(g) → Ta(HBr)N* + 1.5 H2(g)", "rev-vdW-DF2": -1.03, "r²SCAN+rVV10": -1.06, "optB88-vdW": -1.26, "RPBE": -0.21, "range": "1.05 eV, 118% of their mean size (0.23 eV without RPBE)", "signs": "agree"}, "in_rev-vdW-DF2": {"bonded": "Ta to 1 N and 4 Ta; N to 2 Ta", "bonds_to_the_slab_Å": {"Ta1–N(s)": [2.17], "Ta1–Ta(s)": [2.67, 2.89, 3.13, 3.14], "N4–Ta(s)": [2.07, 2.21]}, "own_bonds_Å": {"Ta1–Br2": 2.81, "Br2–H3": 1.46, "Ta1–N4": 1.89}, "bader_charge_e": -0.51, "bader_charges_e": {"Ta1": 0.95, "Br2": -0.12, "H3": 0.12, "N4": -1.47}, "work_function_eV": {"clean": 4.28, "with_it": 3.56}, "d_band_centre_of_the_bonded_atoms_when_clean_eV": 0.9, "largest_move_of_a_slab_atom_Å": 0.24, "wavenumbers_cm-1": "25 44 79 112 142 169 284 325 432 506 736 2293", "poses_and_their_eV_above_it_on_the_structures_mesh": [["Ta to 1 N and 4 Ta; N to 2 Ta", 0.0], ["Ta to 2 N and 4 Ta; N to 2 Ta", 0.07], ["Ta to 2 N and 4 Ta; N to 2 Ta", 0.12]], "structure_Å": "Ta1 0.00 0.00 1.18; Br2 2.44 -0.06 2.58; H3 2.30 0.95 3.62; N4 -1.35 1.28 0.85; Ta(s) 0.93 0.17 -1.32; Ta(s) -2.52 0.21 -0.69; Ta(s) -0.47 2.64 -0.44; Ta(s) -0.46 -2.30 -0.50; N(s) 1.31 -1.38 0.14"}, "run_times": ["a search for a fragment's poses with the learned potential PET-MAD (100 atoms): 949 s on 16 vCPUs (Intel Xeon).", "relaxations with a learned potential, and not DFT (100 atoms): 29 s on one shared H100.", "rev-vdW-DF2 relaxation of a slab, 6 runs (96 to 100 atoms): 72 to 885 s each on 16 vCPUs (AMD EPYC, Intel Xeon).", "rev-vdW-DF2 single point on a slab, with a search for lower electronic states, 4 runs (96 to 100 atoms): 88 to 1,155 s each on 16 vCPUs (AMD EPYC, Intel Xeon).", "r²SCAN+rVV10 single point on a slab, with a search for lower electronic states, 2 runs (96 to 100 atoms): 280 to 473 s each on 16 vCPUs (AMD EPYC, Intel Xeon).", "optB88-vdW single point on a slab, with a search for lower electronic states, 2 runs (96 to 100 atoms): 127 to 265 s each on 16 vCPUs (Intel Xeon).", "RPBE single point on a slab, with a search for lower electronic states, 2 runs (96 to 100 atoms): 77 to 103 s each on 16 vCPUs (AMD EPYC, Intel Xeon).", "rev-vdW-DF2 force constants of an adsorbate by finite differences in the DFT code (100 atoms): 685 s on 16 vCPUs (AMD EPYC)."]}